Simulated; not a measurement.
{"formula": "TiZn2", "space_group": "Fd-3m", "property": "optical response and colour of a metal", "method": {"name": "r²SCAN", "program": "dft", "known_error": "In our tests on 21 metals, its reflectance near 633 nm missed the measured one by 4 percentage points in the median, but by 19 to 28 in copper, TiN and AuAl₂, and in an earlier test by 38 in VN."}, "notes": ["The spectrum is that of independent particles, without local fields or spin–orbit coupling. The free electrons' damping isn't calculated, but taken as 0.1 eV. The transitions between bands are smeared by 0.1 eV, and their lifetimes, which would smooth peaks and dips, are left out.", "A reflectance is a flat surface's at normal incidence, and the colour is that of its mirror reflection in daylight. They and ε are means over polarisations. The film is free-standing and has that mean ε, and the sunlight is AM1.5G. The sphere is far smaller than the wavelength, and a value for a range is a mean over photon energy.", "These are the figures of the magnetic order that is given, and can change much with that order. The plasma energy and colour can be far off if the moments are false.", "The lowest plasmon is taken as the first energy at which ε₁ rises through zero with an ε₂ under 2, or under 5 if that zero is sharp. The strongest peak of energy loss can lie far higher. Over 8 eV ε₁ often grazes zero, so the plasmon can be many eV wide, and another zero could have counted. Its energy hasn't been tested against measurement.", "The remaining notes are on the crystal's structure and ground state.", "r²SCAN can give a metal moments that are too large, or that the real one lacks, and can choose the wrong order."], "values": {"unscreened_plasma_energy_of_free_electrons_eV": 4.15, "lowest_plasmon_eV": 14.24, "interband_onset_eV": null, "reflectance_percent": {"450 nm": 47, "550 nm": 54, "633 nm": 58, "650 nm": 58}, "permittivity_at_633_nm": {"ε1": -4.6, "ε2": 20}, "interband_ε2": {"0.5 eV": 51, "0.75 eV": 35, "1 eV": 39, "1.25 eV": 27, "1.5 eV": 26, "2 eV": 19, "3 eV": 11, "5 eV": 15}, "plasmonic_quality_−ε1/ε2_at_633_nm": 0.23, "colour_CIELAB": {"L*": 79, "a*": 1, "b*": 7, "C*": 7}, "sunlight_absorbed_by_an_opaque_piece_percent": 42, "daylight_through_a_10_nm_film_percent": 27, "absorption_of_a_small_sphere_in_water_um2_per_um3": {"400 to 700 nm": 19, "700 to 1350 nm": 5.0}, "mean_interband_ε2_from_800_to_2500_nm": 34}, "structure": {"origin_choice": 2, "cell": {"a": 7.077}, "sites": [["Ti", "8a", 0.125, 0.125, 0.125], ["Zn", "16d", 0.5, 0.5, 0.5]], "relaxed_in": "r²SCAN", "starting_structure": "a calculated one from the Open Quantum Materials Database"}, "ground_state": {"method": "r²SCAN", "program": "dft", "energy_above_hull_meV_per_atom": 0, "magnetic_order": "ferromagnetic"}, "notes_on_the_results": {"notes": ["The mean ε₁ first rises through zero at 1.49 eV, but with an ε₂ of 26 that is too damped to count as a plasmon. The lowest zero that is sharp, or has little loss, is the plasmon at 14.24 eV.", "Up to 8 eV, the mean ε₂ of the transitions between bands has a local peak of 21 at 5.2 eV. It is already over 1 at 0.3 eV, the lowest energy that is looked at, so no onset is given. A clear window, in which it stays under 1 just above the plasmon, is looked for only where the plasmon lies under 5 eV.", "Between 0.5 and 5 eV, a small sphere of it in water absorbs with its most prominent peak at 3.40 eV, where its cross-section for each volume is 38 μm² per μm³ and ε is 0.07 + 8.1i. The sphere's plasmon needs ε₁ near −3.5 and a small ε₂."]}, "run_times": {"this_property": ["r²SCAN single point with independent-particle optics (6 atoms, 1,024 k-points, 76 bands, k·p interpolation between the k-points, spin-polarised): 45 s on 4 vCPUs (AMD EPYC)."]}}